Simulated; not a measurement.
{"formula": "CaSnVO5", "space_group": "C2/c", "property": "magnetic ground state among collinear orders", "method": {"name": "r²SCAN+U (U = 1 eV on V)", "program": "dft", "known_error": "On oxides and halides with a U in our tests, it told rightly whether a magnet has a net moment or is an antiferromagnet in 158 of 184, missed measured ordered moments by 0.3 μB on average, and gave an order to 10 of 11 that really have none. Its competing phases and elements may have used one too. Put on one zero, their energies agreed within 0.13 meV per atom in nine of ten, but about one magnetic run in fifty ended in another state."}, "notes": ["The moments are spins alone, and a site's is that within a sphere whose radius is about 0.4 of its atom's shortest bond.", "The values with spin–orbit coupling rest on a further run, with no atom moved and the spins started along c. All the others leave it out.", "A U can give moments to a compound with one d electron that really has none, as it does the metal SrVO₃, and VO₂, whose ions really pair."], "caution": "Some of these results are doubtful; see the notes after them.", "structure": {"cell": {"a": 6.693, "b": 9.251, "c": 7.298, "beta": 112.14}, "sites": [["Ca", "4e", 0, 0.3305, 0.25], ["Sn", "4a", 0, 0, 0], ["V", "4e", 0, 0.6768, 0.25], ["O", "4e", 0, 0.0856, 0.25], ["O", "8f", 0.111, 0.2045, 0.6177], ["O", "8f", 0.1743, 0.4462, 0.9252]], "relaxed_in": "r²SCAN+U (U = 1 eV on V)", "starting_structure": "a calculated one from the Alexandria database"}, "values": {"magnetic_order": "antiferromagnetic", "kind_of_order_is_decided_in_this_method": true, "net_moment_μB_per_formula_unit": 0.0, "site_moments_μB": {"V": [0.72, -0.72]}, "with_spin_orbit": {"sizes_of_spin_moments_μB": {"V": 0.72}}, "without_it_on_the_same_k_points": {"sizes_of_spin_moments_μB": {"V": 0.72}}, "list_of_orders": [{"order": "the ground state's order (spins opposed in all of the V–V pairs at 4.14 Å, all at 4.90 Å and none at 5.71 Å)", "energy_meV_per_magnetic_atom": -3.5}, {"order": "spins opposed in all of the V–V pairs at 4.14 Å, half at 4.90 Å and half at 5.71 Å", "energy_meV_per_magnetic_atom": -3.3}, {"order": "spins opposed in all of the V–V pairs at 4.14 Å, none at 4.90 Å and all at 5.71 Å", "energy_meV_per_magnetic_atom": -2.4}, {"order": "spins opposed in half of the V–V pairs at 4.14 Å, half at 4.90 Å and none at 5.71 Å", "energy_meV_per_magnetic_atom": -1.8}, {"order": "parallel spins", "energy_meV_per_magnetic_atom": 0}]}, "ground_state": {"method": "r²SCAN+U", "program": "dft", "energy_above_hull_meV_per_atom": 52}, "notes_on_the_results": {"notes": ["By their coarse meshes of k-points, the list's energies can be several meV off.", "Spins are opposed in all of the V–V pairs at 4.14 Å and in all at 4.90 Å. The spins form alternating (001) layers, 3.4 Å apart.", "This is the lowest state found from 11 collinear starts. The list's distances and energies, per V, are from rougher runs with fewer k-points, on the structure relaxed from parallel spins. With the full k-points, and relaxed only where that promised a gain, this state lies 3.4 meV per V below parallel spins. Relaxing this order promised next to no gain, so its structure is the one to which the parallel start relaxed. The list leaves out further states, from −1.7 up.", "The electrons with a U may settle in several states, and this is the lowest that a search found in this cell."]}}